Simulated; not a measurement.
{"step": "Si3H8* → SiH3SiH2* + SiH3*", "covered_by": "Cl*, 10 in the cell, or 6.3 a nm²", "face": "PtSi(011)", "about": "Part of a network of reactions for the thermal atomic layer deposition of PtSi on itself. The slab was cut from the crystal at rev-vdW-DF2's lattice (a = 5.657, b = 3.626, c = 5.967 Å), and is 8.2 Å thick, with its lowest 50% of atoms held and Si outermost. In rev-vdW-DF2 it had the lowest surface energy of 37 endings of 9 low-index faces that aren't polar, each in its smallest cell, at chemical potentials midway between those of the film's equilibria with its two neighbouring solids. In rev-vdW-DF2's tests of this slab with Cl, CO and an adatom, a finer k-mesh than the energies' moved an energy of adsorption by up to 0.02 eV (1.4%), and more held layers by 0.11 eV (9.7%), where the percentages are of those energies' mean size.", "method": "Plane-wave PAW DFT in our DFT code. rev-vdW-DF2 made the structures and vibrations, from starts that learned potentials proposed, and r²SCAN+rVV10, optB88-vdW and RPBE are single points on those structures. optB88-vdW is close kin to rev-vdW-DF2, so their agreement shows little. RPBE has no dispersion, so it binds large fragments too weakly, to the slab and to each other. A star marks what is adsorbed. Energies are electronic, with no zero-point energy unless they say so. PET-MAD ran with D3 dispersion. The slab is Pt48Si48, with its lowest 48 atoms held, in a cell of 1.58 nm² by 27.5 Å, with a dipole correction. Its k-mesh is 2×2 shifted for structures and 2×2 shifted for energies, which are extrapolated from a Gaussian smearing of 0.2 eV. Each energy had a search for lower electronic states. rev-vdW-DF2's also tested for a magnet, and the other methods have spin only where it found one. In a bond or a structure the slab's atoms are marked (s) and the layer's (l), and z is from the slab's highest atom under the layer alone. Atoms count as bonded within 1.22 times the sum of their covalent radii plus 0.1 Å, and hollows of different stacking aren't told apart. Wavenumbers are with the slab held still, so by the reduced mass the stretch of a bond to one of its atoms is too low, by up to about half where that atom is much the lighter. The layer is held still too, so the stretch of a heavy atom's bond to one of its light atoms can be several times too low. The layer's copies are spectators, and whatever the equation names is added to them. Every structure has that same count, which stay whole on the slab but are arranged anew, and its energy is taken against the layer alone, as its own search arranged it, which needn't be the lowest way. What is added can squeeze the spectators into the rest of a small cell, which can cost more than on a wide face at this coverage. Only a metal atom that is added, bare or in a complex, may bond to spectators, and not if one of its ligands is their like. Any other bond to one counts as another species, and so as another step. Whether such a layer would form, or last at a process's temperature, isn't tested here. Each reactant and product is at its lowest found, in a cell of its own with the whole layer. But Si3H8* was sought by landing the free molecule, so a lower form may lie behind a barrier. A path may pass through such a form, and the values still count from the given one.", "the_layer_alone_in_rev-vdW-DF2": {"copies_by_their_bonds": {"Cl to 1 Si": 8, "Cl to 1 Pt and 1 Si": 2}}, "search": "The learned potential PET-MAD began 18 scans and 40 guesses with the bonds half made, tried tops in 80 further arrangements of the spectators, and refined the lowest. A further search put DFT's top on the clean face among the spectators. DFT tried only the lowest few paths, and a lower one may exist. Moves between sites, of the spectators too, are taken to be faster than the step.", "known_errors": ["Against 15 barriers of small molecules on Ru, Rh, Ir and NiAl, derived from measurements (three are those of functionals that match molecular beams, one of them RPBE), the mean absolute error was 0.41 eV (46% of the mean size) in rev-vdW-DF2, 0.50 (55%) in r²SCAN+rVV10, 0.35 (39%) in optB88-vdW and 0.16 (18%) in RPBE. On average rev-vdW-DF2 put the 7 from the gas 0.56 eV (77%) too low, the 5 splittings on the surface 0.29 eV (31%) too low and the 3 recombinations 0.28 eV (22%) too high. In rev-vdW-DF2, 29 differences between them of over 0.2 eV (0.87 on average) were 58% off, and 86% had the right sign. So rev-vdW-DF2 missed our pass mark (0.2 eV and 25%, with differences under 50% off and 85% right in sign). RPBE met it. Trends between faces are barely tested. No measured case had a halogen, a precursor or a large ligand, or was on Mo or a silicide.", "That check is of clean faces. Among spectators only two values were checked, water's binding among O on Ru and CO's barrier to burning among O on Rh (with 0.44 of a layer, against the measured 0.5), and the mean absolute error was 0.18 eV (20% of the mean size) in rev-vdW-DF2, 0.33 (37%) in r²SCAN+rVV10, 0.18 (21%) in optB88-vdW and 0.27 (30%) in RPBE. These are too few for a pass.", "A lower arrangement may exist. A fragment that is no step's reactant has seldom had such a start.", "Of 161 random states and tops on covered faces, a search twice as long from another seed found one lower by over 0.1 eV for 29 (18%), by 1.12 eV at most, and only a higher one for 25. It found one for 1 of the 2 that had none.", "In 14 random cases with no spin in the narrower cells, VASP's r²SCAN+rVV10 gave the saddles' heights over their two ends within 0.008 eV of this program's on average (1.0% of their mean size), and 0.04 eV at worst."], "outcome": "The top is a saddle that was converged on DFT's forces, with a negative curvature along its mode. DFT relaxations from its two sides gave the structures before and after it. Those could stop at 0.05 eV/Å, so either may be a shelf and no true minimum.", "top_above_the_reactants_eV": {"covered": {"rev-vdW-DF2": 1.83, "r²SCAN+rVV10": 1.97, "optB88-vdW": 1.94, "RPBE": 2.82, "range": "0.99 eV, 46% of their mean size (0.14 eV without RPBE)"}, "clean": {"rev-vdW-DF2": 0.59, "r²SCAN+rVV10": 0.54, "optB88-vdW": 0.68, "RPBE": 0.85}}, "top_above_the_free_molecule_eV": {"covered": {"rev-vdW-DF2": 1.47, "r²SCAN+rVV10": 1.6, "optB88-vdW": 1.42, "RPBE": 3.15, "range": "1.73 eV, 91% of their mean size (0.18 eV without RPBE)", "signs": "agree"}, "clean": {"rev-vdW-DF2": 0.11, "r²SCAN+rVV10": 0.02, "optB88-vdW": 0.09, "RPBE": 1.15}}, "top_above_the_products_eV": {"covered": {"rev-vdW-DF2": 1.88, "r²SCAN+rVV10": 2.11, "optB88-vdW": 1.78, "RPBE": 1.64, "range": "0.47 eV, 25% of their mean size (0.33 eV without RPBE)"}, "clean": {"rev-vdW-DF2": 2.16, "r²SCAN+rVV10": 2.4, "optB88-vdW": 2.2, "RPBE": 2.37}}, "reaction_energy_eV": {"covered": {"rev-vdW-DF2": -0.05, "r²SCAN+rVV10": -0.14, "optB88-vdW": 0.15, "RPBE": 1.19, "range": "1.33 eV, 348% of their mean size (0.29 eV without RPBE)", "signs": "differ"}, "clean": {"rev-vdW-DF2": -1.57, "r²SCAN+rVV10": -1.86, "optB88-vdW": -1.52, "RPBE": -1.52}}, "rise_of_the_top_from_the_clean_face_eV": {"rev-vdW-DF2": 1.36, "r²SCAN+rVV10": 1.58, "optB88-vdW": 1.33, "RPBE": 2.0, "range": "0.67 eV, 43% of their mean size (0.25 eV without RPBE)", "signs": "agree"}, "rates": {"about": "By transition-state theory, at kT/h over the highest in free energy of the top and the two sides, with no tunnelling, diffusion or count of equivalent paths. Where two fragments meet, a constant is per site, and is to be multiplied by both coverages. The adsorbate's atoms vibrate harmonically on a rigid slab, with imaginary modes and those under 50 cm⁻¹ raised to that, which understates the entropy of what is loosely bound. They leave out the layer's own vibrations and the entropy of its arrangements.", "°C": [200, 300, 400], "forward": {"rev-vdW-DF2_zero_point_change_to_the_top_eV": -0.01, "rev-vdW-DF2_prefactor_over_the_top_at_300_°C_per_s": "2.1e+11", "log10_rate_constant_per_s": {"rev-vdW-DF2": [-8.1, -4.7, -2.3], "r²SCAN+rVV10": [-9.5, -5.9, -3.3], "optB88-vdW": [-9.2, -5.6, -3.1], "RPBE": [-18.6, -13.4, -9.7], "range": [10.5, 8.7, 7.4], "range_without_RPBE": [1.4, 1.2, 1.0]}}, "backward": {"rev-vdW-DF2_zero_point_change_to_the_top_eV": -0.06, "rev-vdW-DF2_prefactor_over_the_top_at_300_°C_per_s": "6.9e+13", "log10_rate_constant_per_s": {"rev-vdW-DF2": [-5.7, -2.2, 0.3], "r²SCAN+rVV10": [-8.1, -4.1, -1.4], "optB88-vdW": [-4.6, -1.3, 1.0], "RPBE": [-3.0, 0.0, 2.1], "range": [5.1, 4.1, 3.5], "range_without_RPBE": [3.5, 2.8, 2.4]}}, "from_the_gas": {"about": "Of an ideal gas that is trapped at every collision, and then either leaves or takes this step, on 15 sites a nm². It assumes a free way to where the path begins, which may be a ready hole in the layer, so the real chance may be orders of magnitude lower.", "collisions_per_site_and_s_at_10_Pa": [8400.0, 7600.0, 7000.0], "log10_chance_per_collision_if_the_way_in_is_free": {"rev-vdW-DF2": [-21.3, -18.4, -16.3], "r²SCAN+rVV10": [-22.7, -19.6, -17.3], "optB88-vdW": [-20.7, -17.9, -15.9], "RPBE": [-39.2, -33.2, -28.9], "range": [18.5, 15.3, 13.0], "range_without_RPBE": [2.0, 1.7, 1.4]}}}, "in_rev-vdW-DF2": {"apart": {"Si3H8*": "it lies clear of the slab", "SiH3SiH2*": "Si to 2 Pt; H to 1 Pt", "SiH3*": "Si to 1 Pt"}, "along_the_path": {"before": {"eV_against_the_top_on_the_structures_mesh": -0.63, "parting_Si1–Si5_Å": 2.35, "bonded": "H to 1 Si"}, "top": {"eV_against_the_top_on_the_structures_mesh": 0.0, "parting_Si1–Si5_Å": 2.67, "bonded": "Si to 1 Si (×2)"}, "after": {"eV_against_the_top_on_the_structures_mesh": -1.23, "parting_Si1–Si5_Å": 3.78, "bonded": "Si to 1 Pt; Si to 1 Si"}}, "at_the_top": {"bonds_to_the_slab_Å": {"Si1–Si(s)": [2.7], "Si5–Si(s)": [2.62]}, "own_bonds_Å": {"Si1–H2": 1.49, "Si1–H3": 1.49, "Si1–H4": 1.49, "Si1–Si5": 2.67, "Si5–H6": 1.49, "Si5–H7": 1.51, "Si5–Si8": 2.36, "Si8–H9": 1.49, "Si8–H10": 1.5, "Si8–H11": 1.49}, "bader_charge_e": 0.46, "bader_charges_e": {"Si1": 2.06, "Si5": 1.28, "Si8": 2.08}, "work_function_eV": {"the_layer_alone": 5.53, "with_it": 5.15}, "wavenumbers_cm-1": "151i 52 64 98 116 124 125 132 221 239 399 423 453 480 483 534 622 686 781 822 850 884 907 911 920 1951 2141 2161 2168 2169 2193 2195 2202", "to_the_nearest_spectators_Å": ["H2–Cl(l) 2.82", "Si5–Cl(l) 2.98", "H4–Cl(l) 3.06"], "structure_Å": "Si1 0.00 0.00 2.21; H2 0.84 1.03 2.88; H3 -0.97 -0.63 3.15; H4 0.86 -1.04 1.60; Si5 -1.65 2.05 1.75; H6 -0.52 3.03 1.77; H7 -2.75 2.57 0.87; Si8 -2.42 1.77 3.97; H9 -1.25 1.77 4.90; H10 -3.25 2.99 4.22; H11 -3.23 0.54 4.14; Si(s) -0.69 0.73 -0.29; Cl(l) 2.33 3.03 1.56; Cl(l) -3.43 -0.27 1.23; Cl(l) 3.74 -2.06 1.62"}}, "notes": ["In RPBE the reactant lies above the free molecule at this structure, so barriers and rates from that state mean little there."], "notes_on_the_results": {"doubts": ["SiH3*, with the layer, moves an atom of the slab by about 0.88 Å, so it doesn't simply lie on the face as that was cut."]}, "run_times": ["a search for a fragment's layers with the learned potential PET-MAD (120 atoms): 2,849 s on 16 vCPUs (AMD EPYC).", "anneals by molecular dynamics, and relaxations with a learned potential, and not DFT (106 atoms): 111 s on one shared H100.", "relaxations with a learned potential, and not DFT (106 atoms): 1 s on one shared H100.", "rev-vdW-DF2 relaxation of a slab in our DFT code, 5 runs (106 atoms): 118 to 604 s each on 16 vCPUs (AMD EPYC, Intel Xeon).", "rev-vdW-DF2 single point on a slab in our DFT code, with a search for lower electronic states, 4 runs (106 to 117 atoms): 56 to 1,322 s each on 16 vCPUs (AMD EPYC, Intel Xeon).", "a search for a fragment's poses with the learned potential PET-MAD (107 atoms): 632 s on 16 vCPUs (AMD EPYC).", "a search for a step's saddles with the learned potential PET-MAD, 3 runs (107 to 117 atoms): 1,800 to 4,159 s each on 16 vCPUs (AMD EPYC, Intel Xeon).", "a search for a fragment's poses among spectators with the learned potential PET-MAD (117 atoms): 668 s on 16 vCPUs (AMD EPYC).", "rev-vdW-DF2 search for a saddle and its ends in our DFT code, with the learned potential PET-MAD choosing the steps (117 atoms): 2,895 s on 16 vCPUs (Intel Xeon).", "r²SCAN+rVV10 single point on a slab in our DFT code, with a search for lower electronic states, 2 runs (106 to 117 atoms): 271 to 352 s each on 16 vCPUs (AMD EPYC, Intel Xeon).", "optB88-vdW single point on a slab in our DFT code, with a search for lower electronic states, 2 runs (106 to 117 atoms): 74 to 102 s each on 16 vCPUs (AMD EPYC, Intel Xeon).", "RPBE single point on a slab in our DFT code, with a search for lower electronic states, 2 runs (106 to 117 atoms): 40 to 56 s each on 16 vCPUs (AMD EPYC, Intel Xeon).", "rev-vdW-DF2 force constants of an adsorbate by finite differences in our DFT code, 2 runs (117 atoms): 1,897 to 2,120 s each on 16 vCPUs (Intel Xeon)."]}